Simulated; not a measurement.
{"formula": "La2MnZrS6", "space_group": "P2_1/c", "property": "pair of antisites", "of": {"defect": "Mn and Zr on each other's sites", "charge": 0}, "method": {"name": "r²SCAN supercell, relaxed in a fixed cell", "program": "dft", "known_error": "It wasn't checked against measurement; in our tests larger cells changed it by up to 0.52 eV, and may change it by more where the two atoms aren't neighbours or leave their sites."}, "notes": ["Two nearby atoms of unlike elements, from among La, Mn and Zr, were exchanged in an antiferromagnetic supercell of 80 atoms that repeats every 13.1 Å, and all atoms were relaxed in the fixed cell.", "Only the neutral defect was calculated, though in a crystal with a gap a charged one may cost less.", "The remaining notes are on the crystal's structure and ground state.", "r²SCAN can choose the wrong magnetic order, or give one to a crystal that really has none."], "caution": "The crystal's structure or ground state is in some doubt; see the notes after the results.", "structure": {"cell": {"a": 6.564, "b": 7.227, "c": 11.515, "beta": 123.81}, "sites": [["La", "4e", 0.2122, 0.0958, 0.7467], ["Mn", "2a", 0, 0, 0], ["Zr", "2d", 0.5, 0, 0.5], ["S", "4e", 0.1252, 0.1863, 0.4435], ["S", "4e", 0.2632, 0.6914, 0.4418], ["S", "4e", 0.3657, 0.0314, 0.2472]], "relaxed_in": "r²SCAN", "starting_structure": "a calculated one from the Alexandria database"}, "values": {"energy_to_exchange_two_nearby_atoms_eV": 0.48}, "ground_state": {"method": "r²SCAN", "program": "dft", "energy_above_hull_meV_per_atom": 15, "magnetic_order": "antiferromagnetic"}, "notes_on_the_results": {"notes": ["The cheapest pair is Mn–Zr (4.78 Å), whose exchange takes 0.48 eV.", "The mean distance to the atoms that were nearest to each site goes from 2.57 to 2.55 Å with Zr on Mn's site (6 S) and from 2.56 to 2.57 Å with Mn on Zr's site (6 S, which end at 2.48 to 2.68 Å).", "The exchanged atoms' moments: Mn +4.2 μB, against +4.3 on its own site. Each is counted in a sphere whose size follows the atom's shortest bond, so part of a change can come from that. The crystal's gap in r²SCAN is 1.45 eV, and the swap leaves no level deep in it, and no free electrons or holes. Its filled levels lie up to about 0.3 eV above the valence band.", "A learned potential (PET-OMat) gave DFT its first guesses, and found no other low minimum by pushing the atoms around this pair, leaving aside any in which it goes back. Also relaxed: Mn–Zr (4.88 Å), at the same energy; another Mn–Zr (4.78 Å), at the same energy; another Mn–Zr (4.88 Å), at the same energy. Further pairs were relaxed only with that potential, which puts La–Mn (3.76 Å), another La–Mn (3.76 Å), La–Mn (3.93 Å) and 9 more higher, though it can misrank them.", "The remaining notes are on the crystal's structure and ground state.", "Without a U, the gap in r²SCAN of a compound with moments on an open d shell can be several times too narrow."]}, "run_times": {"this_property": ["The learned potential PET-OMat, relaxations of a supercell with an antisite pair (80 atoms, 16 defect positions): 63 s on 16 vCPUs (AMD EPYC).", "r²SCAN relaxation in a fixed cell, 5 runs (80 atoms, 4 k-points, spin-polarised, 5 steps): 43 to 63 s each on 16 vCPUs, summing to 4.3 min.", "r²SCAN single point, 18 runs (spin-polarised): from 11 s (40 atoms, 8 k-points) to 1.8 min (80 atoms, 4 k-points) on 16 vCPUs, summing to 14 min.", "Together these used 5.2 vCPU-hours.", "Its runs, timed or not, include those on the perfect crystal."]}}